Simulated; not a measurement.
{"formula": "Ba7CoV6O21Cl4", "space_group": "Cmcm", "property": "magnetic ground state among collinear orders", "method": {"name": "r²SCAN+U (U = 2.3 eV on Co and 1 eV on V)", "program": "dft", "known_error": "On oxides and halides with a U in our tests, it told rightly whether a magnet has a net moment or is an antiferromagnet in 158 of 184, missed measured ordered moments by 0.3 μB on average, and gave an order to 10 of 11 that really have none. Its competing phases and elements may have used any of our builds. Put on one zero, their energies agreed within 0.13 meV per atom in nine of ten, but about one magnetic run in fifty ended in another state."}, "notes": ["The moments are spins alone, and a site's is that within a sphere whose radius is about 0.4 of its atom's shortest bond.", "In our tests on oxides, the gap in r²SCAN with a U missed measured ones by 0.5 eV on average, and was about as often too wide as too narrow."], "caution": "Some of these results are doubtful; see the notes after them.", "values": {"magnetic_order": "ferromagnetic", "kind_of_order_is_decided_in_this_method": false, "net_moment_μB_per_formula_unit": 3.0, "magnetisation_T": 0.053, "site_moments_μB": {"Co": 2.62}}, "structure": {"cell": {"a": 16.756, "b": 10.601, "c": 14.803}, "sites": [["Ba", "4c", 0, 0.1377, 0.25], ["Ba", "8g", 0.1524, 0.6948, 0.25], ["Ba", "16h", 0.1459, 0.3087, 0.0381], ["Co", "4a", 0, 0, 0], ["V", "8f", 0, 0.492, 0.1375], ["V", "16h", 0.1711, 0.0035, 0.1316], ["O", "4c", 0, 0.5565, 0.25], ["O", "8f", 0, 0.3332, 0.1263], ["O", "8g", 0.1464, 0.98, 0.25], ["O", "16h", 0.085, 0.4552, 0.5914], ["O", "16h", 0.0885, 0.0737, 0.0852], ["O", "16h", 0.1942, 0.1378, 0.588], ["O", "16h", 0.2468, 0.1037, 0.1171], ["Cl", "8f", 0, 0.183, 0.6105], ["Cl", "8g", 0.1647, 0.3265, 0.25]], "relaxed_in": "r²SCAN+U (U = 2.3 eV on Co and 1 eV on V)", "starting_structure": "a calculated one from the Materials Project"}, "ground_state": {"method": "r²SCAN+U", "program": "dft", "energy_above_hull_meV_per_atom": 0}, "notes_on_the_results": {"notes": ["The magnetic order is undecided, since the lowest states are too close to rank with confidence. One of them has opposed spins and no net moment, and the values are for another. The spins lie 7.4 Å or more apart and hardly couple, so they would be paramagnetic at all but the lowest temperatures.", "This is the lowest state found from ten collinear starts. The gap depends on the order: in r²SCAN+U and on the same k-points, another state, with opposed spins and no net moment, has a gap that is 0.05 eV wider.", "The electrons with a U may settle in several states, and this is the lowest that a search found in this cell."]}}